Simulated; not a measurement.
{"material": "amorphous B₄₉H₃₀N₂₁ at 2.651 g/cm³", "nominal_atomic_percent": {"B": 49.0, "H": 30.0, "N": 21.0}, "how_its_cells_were_made": "Learned potentials (NEPs) cooled 6 melts of about 127 atoms (starting temperature 3700 to 4000 K) at 8.4 to 35 K/ps, at the stated density. Of several coolings of each, the amorphous one of lowest energy was annealed by the learned potential PET-MAD. The amorphous ones were 6 from NEP89. VASP, in r²SCAN+rVV10 without spin, then relaxed each glass's atoms at 0 K. Springs hindered gas molecules from forming while it was hot. The density is an input. So fast a quench leaves far more dangling bonds than a real film has, and the composition may really crystallise or unmix.", "cell": "Number 6 of 6. One cell's values scatter about the glass's.", "atoms_in_the_cell": {"B": 62, "H": 39, "N": 27}, "structure": {"method": "A learned potential's quench, last relaxed in r²SCAN+rVV10 by our DFT code.", "cubic_cell_side_angstrom": 8.799, "positions_angstrom": {"B": [[5.9, 5.79, 6.11], [8.51, 2.06, 7.2], [3.23, 1.06, 7.49], [3.56, 5.95, 4.16], [3.36, 4.55, 0.49], [2.12, 6.72, 4.29], [8.11, 6.42, 0.06], [3.36, 4.13, 6.89], [2.42, 4.88, 1.91], [3.29, 8.14, 7.08], [1.33, 0.69, 0.27], [5.01, 8.41, 2.55], [4.15, 8.08, 5.64], [8.2, 8.47, 7.83], [4.61, 6.72, 3.08], [2.48, 7.87, 5.52], [6.03, 6.64, 1.94], [0.21, 3.99, 5.68], [4.22, 5.4, 5.92], [5.82, 8.42, 5.32], [0.15, 1.5, 4.83], [1.11, 1.38, 2.56], [2.77, 6.48, 2.63], [3.89, 2.4, 6.7], [5.92, 4.53, 3.29], [5.02, 1.28, 7.58], [6.51, 6.51, 7.57], [0.0, 7.97, 2.62], [1.82, 0.1, 6.79], [4.3, 6.87, 0.12], [1.14, 5.1, 7.93], [6.95, 3.2, 2.24], [2.75, 1.63, 5.81], [6.17, 8.62, 0.3], [5.11, 8.48, 6.98], [5.6, 2.49, 6.45], [6.74, 6.96, 5.03], [3.88, 7.49, 1.68], [2.74, 3.31, 5.52], [2.43, 2.36, 2.46], [5.89, 5.33, 0.89], [3.19, 0.45, 4.73], [1.19, 6.01, 1.66], [6.27, 0.89, 6.49], [5.0, 6.86, 4.92], [2.24, 8.17, 1.68], [7.47, 4.22, 7.79], [3.9, 4.4, 4.57], [0.14, 2.93, 0.73], [8.75, 6.35, 6.55], [3.66, 0.37, 1.84], [4.1, 0.75, 3.4], [5.69, 0.53, 3.94], [0.27, 5.95, 4.13], [1.67, 7.51, 0.05], [0.44, 3.61, 3.2], [2.88, 3.4, 3.85], [4.99, 4.85, 7.36], [6.19, 6.11, 3.47], [1.56, 0.66, 5.28], [3.22, 2.04, 1.07], [1.87, 8.35, 3.99]], "H": [[6.66, 0.95, 3.44], [6.82, 2.06, 1.91], [5.91, 3.3, 8.26], [6.31, 2.55, 4.21], [3.52, 2.48, 3.25], [3.64, 3.09, 7.66], [8.68, 7.74, 5.09], [7.06, 8.49, 2.18], [7.45, 2.68, 5.63], [6.95, 7.03, 3.7], [3.26, 5.95, 6.29], [4.93, 3.58, 1.57], [8.47, 8.22, 1.53], [8.04, 0.71, 4.75], [2.81, 6.28, 7.7], [8.03, 1.88, 3.14], [4.94, 1.65, 3.8], [5.3, 2.78, 5.36], [7.97, 6.15, 2.4], [1.49, 5.8, 4.72], [1.63, 3.8, 5.78], [1.13, 6.64, 6.64], [7.49, 3.8, 4.26], [1.97, 2.42, 8.35], [4.98, 3.95, 4.41], [7.17, 2.33, 8.69], [7.59, 8.68, 0.13], [1.32, 4.78, 1.38], [4.65, 2.98, 8.76], [5.6, 1.73, 0.88], [0.84, 1.91, 7.36], [7.73, 7.05, 0.92], [8.02, 8.36, 3.43], [8.18, 4.66, 1.56], [8.32, 1.01, 1.23], [8.09, 0.49, 6.06], [1.14, 3.46, 0.43], [6.52, 4.9, 5.63], [4.1, 0.94, 0.89]], "N": [[2.43, 1.56, 8.67], [0.17, 2.1, 3.47], [6.22, 8.16, 1.7], [7.98, 2.9, 8.37], [5.56, 7.6, 8.16], [8.34, 3.73, 1.91], [1.3, 8.7, 2.75], [5.83, 4.15, 1.86], [6.71, 3.35, 3.74], [7.07, 5.34, 8.68], [0.92, 8.58, 7.99], [5.81, 1.21, 0.05], [7.9, 7.09, 7.51], [3.0, 7.18, 8.15], [1.9, 3.78, 2.84], [8.76, 4.82, 6.93], [4.61, 5.38, 8.79], [2.43, 4.58, 7.95], [0.81, 6.18, 0.19], [0.05, 4.52, 4.34], [8.46, 2.63, 5.82], [0.41, 1.47, 1.14], [8.31, 6.79, 5.17], [6.04, 3.71, 7.34], [7.71, 0.75, 6.99], [4.0, 3.18, 0.69], [0.14, 6.43, 2.68]]}}, "density": {"method": "It's an input.", "g_per_cm3": 2.65}, "pressure": {"method": "The static pressure at that density, in r²SCAN+rVV10 by our DFT code.", "known_error": "It was within 1.5 GPa of VASP's in 19 films. It depends on the quench, and isn't a prediction of a deposited film's stress.", "caution": "Some of these results are doubtful; see the notes after them.", "gpa": 29.7, "notes_on_the_results": {"caution": ["At this density the quenched network is strongly compressed, so the values below aren't those of a film that is free of stress."]}}, "thermal_conductivity": {"method": "Calculated by the harmonic theory of Allen and Feldman, in r²SCAN+rVV10 without spin, by our plane-wave PAW DFT code. That relaxed the cell's atoms again at its volume, to 0.003 eV/Å, and found its force constants by perturbation theory, at 500 eV and the k-point (¼, ¼, ¼). They were interpolated to 4×4×4 wavevectors, with the long-ranged forces of the Born charges. A mode's diffusivity sums its couplings to the others by the heat flux, and we gave that sum's delta function a Gaussian's standard deviation of 2.4 meV, which is four spacings of the lower half of the modes. The modes have Bose–Einstein statistics, and the structure is frozen at every temperature. Anharmonicity, the long free paths of sound waves, any electrons' heat and a film's interfaces are left out.", "known_error": "It failed its check, and can read far too low. For 17 films of silicon nitride, silicon and carbon at room temperature, it gave a median 0.7 of the measured value, and 0.4 to 1.0 for eight in ten. It told them apart no better than one constant does. Hydrogenated silicon came out at a third of the measured value, and a bulk diamond-like carbon at under a tenth. Three carbon films read 0.8 to 1.5 at room temperature, and 0.4 to 0.9 at 100 K.", "cautions": ["Some of these results are doubtful; see the notes after them."], "at_300_k_w_per_m_k": 1.76, "along_x_y_and_z_at_300_k_w_per_m_k": [1.58, 1.71, 1.98], "by_temperature_w_per_m_k": {"100 K": 0.461, "150 K": 0.844, "200 K": 1.2, "250 K": 1.51, "300 K": 1.76, "400 K": 2.12, "500 K": 2.36, "600 K": 2.52}, "notes_on_the_results": {"cautions": ["In this cell, halving or doubling the Gaussian changes the value at 300 K by 13%.", "In this cell, halving or doubling the Gaussian changes the value at 100 K by 39%."]}}, "dielectric_response": {"method": "Perturbation theory in r²SCAN+rVV10 by our DFT code, on a shifted 2×2×2 mesh, with the ions' part from the harmonic modes at Γ. One soft mode can dominate that part in a cell.", "known_error": "These weren't checked against measurements, and defect levels in a quenched cell's gap can inflate them. In 16 cells the electronic constant was a median 7% above that of a method in VASP, and the static one 11%.", "electronic_dielectric_constant": 7.79, "static_dielectric_constant": 12.1, "mean_born_charges_e": {"B": 0.85, "H": 0.08, "N": -2.07}}, "run_times": ["r²SCAN+rVV10 relaxation, perturbation theory with a field and Allen–Feldman sums in our DFT code (128 atoms): 453 s on 16 vCPUs (AMD EPYC)."]}